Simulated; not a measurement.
{"formula": "Ti4Fe3Pt", "space_group": "P4/mmm", "property": "magnetocrystalline anisotropy and orbital moments", "method": {"name": "r²SCAN with spin–orbit coupling, in the projected form, by second variation, summed by tetrahedra, without the spins' canting", "program": "dft", "known_error": "On 20 ferromagnetic metals in our tests, given their measured structures and orders, it had the measured easy direction for 16 and the anisotropy constant within a factor of two for 10, but another order can reverse its sign. r²SCAN has no unique form for spins that can tilt. On 60 random magnets with small cells, in the DFT code but with smearing, older PAW data and coarser k-meshes, the spin–orbit part in its multicollinear form, which we trust less, differed from the projected form's by a median of 21%, and had the other sign for 6."}, "notes": ["With so heavy an element, second variation can be a third off a self-consistent result.", "The anisotropy is for 0 K, and includes the dipolar energy. We haven't tested the orbital moments against measurements.", "An element's sites are numbered as they come in the structure.", "The remaining notes are on the crystal's structure and ground state.", "r²SCAN puts the magnetic metals Cr, Fe and Co too low in energy beside many of their compounds, so one that has been made can seem unstable, most of all where that element is among its competing phases.", "r²SCAN can give a metal moments that are too large, or that the real one lacks, and can choose the wrong order."], "values": {"anisotropy_constant_MJ_per_m3": -0.54, "anisotropy_energy_meV_per_magnetic_atom": -0.13, "easy_plane_at_right_angles_to": "c", "direction_is_clear_of_the_k_point_error": true, "spin_magnetisation_T": 0.18, "orbital_moments_μB": {"spins along c": {"Ti": -0.028, "Fe1": 0.032, "Fe2": 0.022, "Fe3": 0.024, "Pt": 0.039}, "spins along a": {"Ti": -0.031, "Fe1": 0.035, "Fe2": 0.027, "Fe3": 0.02, "Pt": 0.047}}}, "structure": {"cell": {"a": 4.292, "c": 6.107}, "sites": [["Ti", "4i", 0, 0.5, 0.2392], ["Fe", "1a", 0, 0, 0], ["Fe", "1b", 0, 0, 0.5], ["Fe", "1c", 0.5, 0.5, 0], ["Pt", "1d", 0.5, 0.5, 0.5]], "relaxed_in": "r²SCAN", "starting_structure": "a calculated one from the Alexandria database"}, "ground_state": {"method": "r²SCAN", "program": "dft", "energy_above_hull_meV_per_atom": 21, "magnetic_order": "ferrimagnetic"}, "notes_on_the_results": {"notes": ["Spin–orbit coupling is added to the collinear state by second variation. In r²SCAN the spin moments within atomic spheres are Ti −0.67, Fe1 1.79, Fe2 2.06, Fe3 1.84, Pt 0.14 μB. The magnetic atoms are taken to be those of Fe1, Fe2 and Fe3.", "The spins lie in the plane at right angles to c. Along c they cost 0.126 meV per magnetic atom more, so K = −0.54 MJ/m³, to within about 0.08 from the k-points and how they are summed.", "In meV per magnetic atom, the energy along a less that along c is made of −0.131 from spin–orbit coupling in second variation with smearing, +0.004 from removing the smearing and +0.000 from the dipolar fields between the atoms (without a sample's shape). Half the change in each element's spin–orbit energy is Ti −0.002, Fe −0.003, Pt −0.166. That splits what two elements cause together equally between them, and would add up to the first part if second order were exact.", "Orbital moments are means over a site's atoms, projected on orthogonalised (Löwdin) atomic orbitals, in second variation, and positive where parallel to the atom's spin.", "The anisotropy field 2|K|/M would be 7.5 T, but no field, magnetic hardness or energy product is given as a value where μ₀M is under 0.2 T.", "The dipolar part is summed over the spin density of the run without spin–orbit coupling. It leaves out each atom's field on itself, taking an atom to be all the points that lie nearest to it.", "In its projected form, r²SCAN sees the spin density only along the direction that is being tested, so a tilt of the spins away from that direction has no exchange field. Symmetry lets the spins cant when they lie along some of these directions. The projected form leaves out the energy of that canting, which can exceed the whole anisotropy, and reverse its sign.", "The finest k-mesh has 11,664 points. The directions' energies are summed on it by tetrahedra, which have no smearing but converge more slowly with the k-mesh. The density, the spin and orbital moments and the elements' shares have a Gaussian smearing of 0.1 eV. The PAW data and the cutoff, of 627 eV, are the defaults of the DFT code."]}, "run_times": {"this_property": ["r²SCAN single point (8 atoms, 432 k-points, spin-polarised): 29 s on 4 vCPUs (Intel Xeon).", "NumPy and SciPy, dipolar sum over the spin density: 4 s on 4 vCPUs (Intel Xeon).", "r²SCAN single point with force-theorem magnetic anisotropy, continued from the converged state, 2 runs (8 atoms, 432 k-points, spin-polarised): 4.8 min (3,456-point k-mesh for the non-self-consistent bands) and 12 min (11,664-point k-mesh for the non-self-consistent bands) on 4 vCPUs (Intel Xeon).", "Together these used 71 vCPU-minutes."]}}